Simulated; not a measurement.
{"formula": "Zn2(SeO3)Cl2", "space_group": "P2_1/c", "property": "one free layer's structure and bands, and the energy to peel it off the crystal", "method": {"name": "r²SCAN+rVV10, with HSE06 for the gap that is marked so", "program": "dft", "known_error": "In our tests its exfoliation energies lay within the wide scatter of measurements for three crystals and 35% under the one measurement for a fourth, the gaps of 11 monolayers were on average a fifth narrower than tunnelling spectra give on a substrate (which itself narrows them), and the ionisation energies of three dichalcogenides were within 0.15 eV of the usual values on a substrate, so that with the narrow gaps their affinities came out 0.4 to 0.6 eV too large, while wide-gap BN's ionisation energy was 1.5 eV too small. Those tests were all without HSE06."}, "notes": ["The layer's values leave out spin–orbit coupling.", "The shortest contact between the crystal's layers is Se–Cl.", "The layer was relaxed with about 14 Å of vacuum between its images, keeping its symmetry, and wasn't tested for distortions or unstable vibrations. Its cell is converged to about 0.3% by its stress, with any steps made between relaxations in fixed cells.", "The space group and the ground state are the bulk crystal's, as are the sizes of the errors in the later notes, though their warnings about the method hold for the layer too.", "The remaining notes are on the crystal's structure and ground state.", "The gap in r²SCAN+rVV10 is typically 20 to 30% too narrow, by our tests."], "caution": "Some of these results are doubtful; see the notes after them.", "structure": {"free_layer": {"layer_group_in_its_standard_setting": "p2_1/b11", "cell": {"a": 7.662, "b": 10.287, "gamma": 90.0}, "columns": ["element", "x", "y", "height_Å"], "atoms": [["Zn", 0.3508, 0.5055, -1.695], ["Zn", 0.8508, 0.9945, -1.695], ["Zn", 0.1101, 0.2779, -0.639], ["Zn", 0.6101, 0.2221, -0.639], ["Zn", 0.3899, 0.7779, 0.639], ["Zn", 0.8899, 0.7221, 0.639], ["Zn", 0.1492, 0.0055, 1.695], ["Zn", 0.6492, 0.4945, 1.695], ["Se", 0.2811, 0.0342, -1.423], ["Se", 0.7811, 0.4658, -1.423], ["Se", 0.2189, 0.5342, 1.423], ["Se", 0.7189, 0.9658, 1.423], ["Cl", 0.1713, 0.3867, -2.931], ["Cl", 0.6713, 0.1133, -2.931], ["Cl", 0.4287, 0.7128, -1.739], ["Cl", 0.9287, 0.7872, -1.739], ["Cl", 0.0713, 0.2128, 1.739], ["Cl", 0.5713, 0.2872, 1.739], ["Cl", 0.3287, 0.8867, 2.931], ["Cl", 0.8287, 0.6133, 2.931], ["O", 0.0714, 0.0923, -1.463], ["O", 0.5714, 0.4077, -1.463], ["O", 0.3568, 0.1794, -0.837], ["O", 0.8568, 0.3206, -0.837], ["O", 0.2224, 0.4477, -0.044], ["O", 0.7224, 0.0523, -0.044], ["O", 0.2776, 0.9477, 0.044], ["O", 0.7776, 0.5523, 0.044], ["O", 0.1432, 0.6794, 0.837], ["O", 0.6432, 0.8206, 0.837], ["O", 0.4286, 0.5923, 1.463], ["O", 0.9286, 0.9077, 1.463]], "relaxed_in": "r²SCAN+rVV10"}, "bulk_crystal": {"cell": {"a": 7.581, "b": 10.216, "c": 7.603, "beta": 99.63}, "sites": [["Zn", "4e", 0.0872, 0.2213, 0.127], ["Zn", "4e", 0.2309, 0.5129, 0.8929], ["Se", "4e", 0.19, 0.0323, 0.8148], ["Cl", "4e", 0.2259, 0.7223, 0.9663], ["Cl", "4e", 0.4044, 0.0991, 0.2394], ["O", "4e", 0.0143, 0.0459, 0.2203], ["O", "4e", 0.1249, 0.1831, 0.8786], ["O", "4e", 0.1971, 0.0899, 0.6044]], "relaxed_in": "r²SCAN+rVV10", "starting_structure": "a measured one from the Crystallography Open Database"}}, "values": {"exfoliation_energy_meV_per_Å2": 14.2, "exfoliation_energy_meV_per_atom": 34, "layer_band_gap_eV": 4.71, "layer_gap_is_direct": true, "layer_valence_top_at": "Γ", "layer_conduction_bottom_at": "Γ", "layer_band_gap_hse06_eV": 5.93, "layer_ionisation_energy_eV": 7.79, "layer_electron_affinity_eV": 3.07, "layer_magnetic_order": "none", "layer_thickness_between_outermost_nuclei_Å": 5.86, "layer_strain_when_freed_percent": {"least": 0.7, "greatest": 0.8}, "layer_spacing_in_the_crystal_Å": 7.47, "shortest_contact_between_layers_Å": 3.44}, "ground_state": {"method": "r²SCAN+rVV10", "program": "dft", "energy_above_hull_meV_per_atom": 1, "magnetic_order": "none"}, "notes_on_the_results": {"notes": ["Where the edges lie is less sure than the gap, since other valleys may come close.", "In HSE06, by the DFT code, at the same positions and without spin–orbit coupling, the layer's gap is 5.93 eV, direct or nearly so. The crystal's gap in HSE06 is 5.67 eV."]}, "run_times": {"this_property": ["r²SCAN+rVV10 single point, 10 runs (32 atoms): from 9 s to 18 s (both of those: 36 k-points) on 16 vCPUs (AMD EPYC), summing to 2.2 min.", "r²SCAN+rVV10 relaxation in a fixed cell, 4 runs (32 atoms, 9 k-points, cell with vacuum): from 13 s (5 steps) to 25 s (6 steps) on 16 vCPUs (AMD EPYC), summing to 85 s.", "r²SCAN+rVV10 single point with band energies, 2 runs (32 atoms, 9 k-points, cell with vacuum): 20 s (bands at 10 k-points) and 36 s (bands at 29 k-points) on 16 vCPUs (AMD EPYC).", "HSE06 single point with band energies (32 atoms, 4 k-points, bands at 1 k-point, cell with vacuum): 38 s on 32 vCPUs (AMD EPYC).", "HSE06 single point with band energies (32 atoms, 8 k-points, bands at 1 k-point): 26 s on 16 vCPUs (AMD EPYC).", "Together these used 1.7 vCPU-hours."]}}